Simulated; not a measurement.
{"formula": "YScO2(O2)", "space_group": "Cm", "property": "band gap under pressure", "method": {"name": "r²SCAN, from cells of slightly less and more volume with the shape and atoms relaxed, at 0 K", "program": "dft", "known_error": "In our tests of r²SCAN on nine mostly stiff crystals without moments, the gap's dE/d ln V was on average 1.0 eV from the measured one and its dE/dP 7 meV per GPa, though a soft crystal's error per GPa can be many times that."}, "notes": ["The remaining notes are on the crystal's structure and ground state.", "The gap in r²SCAN is typically 20 to 30% too narrow, by our tests."], "structure": {"cell": {"a": 6.687, "b": 3.558, "c": 5.945, "beta": 96.06}, "sites": [["Y", "2a", 0, 0, 0], ["Sc", "2a", 0.3608, 0, 0.4551], ["O", "2a", 0.038, 0, 0.3874], ["O", "2a", 0.3278, 0, 0.0969], ["O", "2a", 0.5855, 0, 0.7637], ["O", "2a", 0.7762, 0, 0.6639]], "relaxed_in": "r²SCAN", "starting_structure": "a calculated one from the Alexandria database"}, "values": {"gap_slope_with_pressure_meV_per_GPa": 16.5, "gap_slope_with_log_volume_eV": -2.82, "least_direct_gap_slope_with_log_volume_eV": -3.17, "hydrostatic_bulk_modulus_GPa": 171}, "ground_state": {"method": "r²SCAN", "program": "dft", "energy_above_hull_meV_per_atom": 76, "band_gap_eV": 4.1, "magnetic_order": "none"}, "notes_on_the_results": {"notes": ["With 2% less and more volume (steps of 0.02 in ln V), and the shape and atoms relaxed, the pressure changes by +3.57 and −3.28 GPa, which is a bulk modulus of 171 GPa. Each 1% of volume changes a by 0.29%, b by 0.32% and c by 0.38%, and the angles too.", "The r²SCAN gap changes by +56 meV when squeezed and by −57 meV when stretched, so dE/d ln V is −2.82 eV and dE/dP is 16.5 meV per GPa.", "The least direct gap changes by +64 meV when squeezed and by −63 meV when stretched, so its dE/d ln V is −3.17 eV and its dE/dP is 18.5 meV per GPa."]}, "run_times": {"this_property": ["r²SCAN relaxation in a fixed cell, 9 runs (6 atoms, 605 k-points): from 9 s (2 steps) to 17 s (5 steps) on 16 vCPUs, summing to 1.9 min.", "r²SCAN single point with band energies, 3 runs (6 atoms, bands at 107 k-points): from 9 s to 10 s (both of those: 128 k-points) on 4 vCPUs (AMD EPYC), summing to 29 s.", "Together these used 32 vCPU-minutes."]}}